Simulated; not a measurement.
{"formula": "Na2Yb(CO3)2F", "space_group": "C2/c", "property": "band gap", "method": {"name": "HSE06, without phonons or spin–orbit coupling", "program": "dft", "known_error": "We have no test on such magnets, and in our tests on 44 magnetic insulators of 3d metals HSE06 missed the measured gap by 0.7 eV on average."}, "notes": ["Spin–orbit coupling, which is left out, splits a partly filled f shell, and may change this gap markedly.", "Coordinates of k are in the reciprocal axes of the conventional cell.", "The remaining notes are on the crystal's structure and ground state.", "r²SCAN binds trivalent Yb too weakly, by about 0.6 eV for each Yb atom beyond its usual error, and divalent YbCl₂ by 0.4, in our tests against measurement. It also puts Yb's filled 4f levels too high, which narrows the gap of a compound of divalent Yb or closes it.", "r²SCAN can choose the wrong magnetic order, or give one to a crystal that really has none."], "caution": "The crystal's structure or ground state is in some doubt; see the notes after the results.", "values": {"band_gap_eV": 4.14, "gap_type": "direct", "valence_top_at": "zone-boundary point k = (0.5, 0.5, −0.5)", "conduction_bottom_at": "zone-boundary point k = (0.5, 0.5, −0.5)", "least_direct_gap_eV": 4.14, "band_gap_with_spin_orbit_eV": null}, "structure": {"cell": {"a": 17.313, "b": 6.052, "c": 11.199, "beta": 92.73}, "sites": [["Na", "8f", 0.1113, 0.0936, 0.3779], ["Na", "8f", 0.2543, 0.0951, 0.1367], ["Yb", "8f", 0.06, 0.3402, 0.6268], ["C", "8f", 0.0601, 0.2074, 0.1145], ["C", "8f", 0.2086, 0.4155, 0.5825], ["O", "8f", 0.0031, 0.3206, 0.0654], ["O", "8f", 0.0746, 0.0126, 0.0807], ["O", "8f", 0.1006, 0.3053, 0.1974], ["O", "8f", 0.154, 0.4176, 0.4978], ["O", "8f", 0.1949, 0.2989, 0.6761], ["O", "8f", 0.2307, 0.0279, 0.9273], ["F", "8f", 0.059, 0.2498, 0.8189]], "relaxed_in": "r²SCAN", "starting_structure": "a calculated one from the Materials Project"}, "ground_state": {"method": "r²SCAN", "program": "dft", "energy_above_hull_meV_per_atom": 14, "band_gap_eV": 0.68, "band_gap_with_spin_orbit_eV": 0.65, "magnetic_order": "ferromagnetic", "kind_of_order_is_decided_in_this_method": false}, "notes_on_the_results": {"notes": ["Both edges belong to the minority spin.", "The conduction bands are as low at the zone-boundary point k = (0.5, 0.5, 0), to within 0.01 eV.", "HSE06 with spin–orbit coupling isn't set up here for magnets. The change that the coupling makes in r²SCAN would leave a gap of 4.11 eV, but what it does to this partly filled shell there needn't hold in HSE06.", "The remaining notes are on the crystal's structure and ground state.", "The magnetic order is undecided, since the lowest states are too close to rank with confidence."]}, "run_times": {"this_property": ["HSE06 single point with band energies (48 atoms, 12 k-points, bands at 3 k-points, spin-polarised): 26 min on 32 vCPUs (AMD EPYC)."]}}